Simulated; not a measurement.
{"formula": "LaTiTeO6", "space_group": "P312", "property": "electric field gradients and quadrupole couplings", "method": {"name": "r²SCAN", "program": "dft", "known_error": "In our tests on 74 crystals, none a known magnet or with a U, 83 quadrupole couplings lay typically 10% from the measured ones, but small ones can be far off, and in four salts with nearly degenerate d orbitals Fe's Mössbauer splittings were mostly 1.6 to 3 times too large."}, "notes": ["The gradients are for atoms at rest. Vzz is the tensor's principal value of largest size. A coupling is the size of eQVzz/h, for the isotope's tabulated quadrupole moment Q (Stone, IAEA, INDC(NDS)-0833, 2021).", "Spin–orbit coupling is left out, which can move the gradients at and beside Te. In our tests it moved some heavy elements' by next to nothing, and Bi's in Bi₂Se₃ by over half.", "The gradients are those of the magnetic state, whose order, uneven filling of the orbitals or slight distortion can give a site a gradient or an asymmetry that the structure's symmetry forbids. Where it makes a site's atoms differ, the largest is given. An NQR line leaves out the hyperfine field of that order, which would split it.", "The remaining notes are on the crystal's structure and ground state.", "Without a U, r²SCAN can turn an insulating oxide or halide with moments into a metal.", "r²SCAN can give a metal moments that are too large, or that the real one lacks, and can choose the wrong order."], "caution": "Some of these results are doubtful; see the notes after them.", "structure": {"cell": {"a": 5.293, "c": 5.161}, "sites": [["La", "1a", 0, 0, 0], ["Ti", "1d", "1/3", "2/3", 0.5], ["Te", "1f", "2/3", "1/3", 0.5], ["O", "6l", 0.0039, 0.3735, 0.2879]], "relaxed_in": "r²SCAN", "starting_structure": "a calculated one from the Alexandria database"}, "values": {"sites": {"La": {"Vzz_1e21_V_per_m2": -5.66, "asymmetry": 0.0, "Vzz_axis": "along c", "isotope": "139La", "quadrupole_coupling_size_MHz": 28.2, "highest_NQR_line_MHz": 6.04}, "Ti": {"Vzz_1e21_V_per_m2": 1.0, "asymmetry": 0.0, "isotope": "49Ti", "quadrupole_coupling_size_MHz": 5.95, "highest_NQR_line_MHz": 1.28}, "Te": {"Vzz_1e21_V_per_m2": 1.17, "asymmetry": 0.0}, "O": {"Vzz_1e21_V_per_m2": 8.24, "asymmetry": 0.25, "isotope": "17O", "quadrupole_coupling_size_MHz": 5.1, "highest_NQR_line_MHz": 1.51}}}, "ground_state": {"method": "r²SCAN", "program": "dft", "energy_above_hull_meV_per_atom": 112, "magnetic_order": "antiferromagnetic"}, "notes_on_the_results": {"notes": ["At Ti, Te and O, a coarser mesh of k-points may change the gradient by up to a quarter, or by 0.04 × 10²¹ V/m² where it is small."]}, "run_times": {"this_property": ["r²SCAN single point with electric field gradients, 2 runs (18 atoms, spin-polarised): 30 s (500 k-points) and 52 s (1,008 k-points) on 16 vCPUs (AMD EPYC)."]}}